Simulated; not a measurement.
{"material": "amorphous La₀.₆Ta₀.₄O₁.₁₆N₀.₅ on 4H-SiC", "family": "amorphous insulators on GaN and silicon carbide", "design": {"channel": "4H-SiC", "host": "La", "guest": "Ta", "share": 0.4, "nitrogen": 0.3}, "what": "one periodic stack of amorphous La₀.₆Ta₀.₄O₁.₁₆N₀.₅ and 4H-SiC(0001), with two interfaces", "formula": "La21Ta14C120H24N21O47Si120", "method": "Quenched from the melt with the learned potential PET-MAD, and partly relaxed in r²SCAN with the channel's inner planes held. The barriers use this stack's line-up, HSE06 edges for the channel, and dielectric-dependent PBE0 edges for the vibrating glass. The channel is two mirrored halves, whose backs are capped with hydrogen and face each other across a gap.", "check_against_measurements": {"summary": "Barriers for holes were compared with 18 photoemission values from three groups, mostly of simple oxides on GaN. A change of insulator within one group's values was 0.63 eV off, against 1.03 eV for predicting no change, but among the metal oxides alone it was hardly better than predicting no change. Barriers for electrons failed the same check (1.6 eV off, no better than no change), and oxynitrides, the interface's own dipole and the other properties are unchecked.", "properties": {"barrier for holes": {"bar": "missed, with an error in a change of 0.63 eV, where 0.5 was allowed and predicting no change gives 1.03", "least_change_taken_as_resolved": "0.65 eV"}}, "failed": {"barrier for electrons": "an error in a change of 1.63 eV, against a bar of 0.50 and 1.60 for predicting no change"}}, "known_limit": "Against 12 measured cases on GaN and SiC, ten of this method's conduction edges were within about 0.8 eV, as often high as low. MgO's was about 3 eV too low, and that of an oxide of Al and Ti 1.5 eV too high. So a change in the barrier for electrons between insulators was no better than predicting none.", "caveats": ["By our own rule, a cell is partly crystallised if its cations' strongest Bragg peak is over half a perfect crystal's. Glassy ones have 0.15 to 0.4 of it, and some lie between.", "The hybrid's gaps of these glasses can miss those of real films by about 2 eV either way. Silica's is 9.9 eV against a measured 8.9 (Afanas'ev and Stesmans, 2000), and MgO's barriers on GaN are 2.3 eV for holes and 0.1 for electrons, against a measured 1.2 and 2.8 (Supardan and colleagues, 2019)."], "quench_ps": 13.8, "partly_crystallised": false, "strongest_bragg_peak_of_the_cations": 0.239, "barriers_ev": {"electrons": 0.334, "holes": 0.664}, "r2scan_gap_at_one_k_point_ev": 1.638, "largest_force_left_ev_angstrom": 0.116, "structure_from_learned_potential": {"lattice_angstrom": [[9.228, 5.328, 0.0], [-9.228, 5.328, 0.0], [0.0, 0.0, 45.803]], "sites_fractional": [["Si", 0.9975, 0.496, 0.5986], ["Si", 0.1638, 0.8305, 0.599], ["Si", 0.001, 0.997, 0.5988], ["Si", 0.165, 0.3297, 0.5979], ["Si", 0.3314, 0.6623, 0.5989], ["Si", 0.3314, 0.1644, 0.6012], ["Si", 0.4985, 0.4965, 0.6009], ["Si", 0.6666, 0.8332, 0.601], ["Si", 0.4997, 0.9988, 0.5954], ["Si", 0.6658, 0.3325, 0.597], ["Si", 0.8341, 0.664, 0.5985], ["Si", 0.8335, 0.1627, 0.5969], ["C", 0.1653, 0.6644, 0.5852], ["C", 0.3307, 0.9978, 0.5851], ["C", 0.1664, 0.1634, 0.5848], ["C", 0.3336, 0.4979, 0.585], ["C", 0.4995, 0.8301, 0.5851], ["C", 0.4975, 0.3303, 0.5853], ["C", 0.6657, 0.6655, 0.5864], ["C", 0.8333, 0.9963, 0.585], ["C", 0.6671, 0.1652, 0.5838], ["C", 0.8329, 0.498, 0.5838], ["C", 0.9999, 0.8313, 0.5843], ["C", 0.9984, 0.3309, 0.584], ["Si", 0.1662, 0.6662, 0.5437], ["Si", 0.3327, 0.9998, 0.5436], ["Si", 0.1669, 0.166, 0.5438], ["Si", 0.3338, 0.4998, 0.5438], ["Si", 0.5, 0.8326, 0.5436], ["Si", 0.4988, 0.3329, 0.544], ["Si", 0.6661, 0.6664, 0.5444], ["Si", 0.8335, 0.999, 0.5436], ["Si", 0.6667, 0.1665, 0.5427], ["Si", 0.8334, 0.5, 0.5431], ["Si", 0.0, 0.8331, 0.5434], ["Si", 0.9998, 0.3332, 0.5432], ["C", 0.1667, 0.5, 0.5297], ["C", 0.3333, 0.8333, 0.5297], ["C", 0.1667, 1.0, 0.5297], ["C", 0.3333, 0.3333, 0.5297], ["C", 0.5, 0.6667, 0.5297], ["C", 0.5, 0.1667, 0.5297], ["C", 0.6667, 0.5, 0.5297], ["C", 0.8333, 0.8333, 0.5297], ["C", 0.6667, 1.0, 0.5297], ["C", 0.8333, 0.3333, 0.5297], ["C", 0.0, 0.6667, 0.5297], ["C", 0.0, 0.1667, 0.5297], ["Si", 0.1667, 0.5, 0.4884], ["Si", 0.3333, 0.8333, 0.4884], ["Si", 0.1667, 1.0, 0.4884], ["Si", 0.3333, 0.3333, 0.4884], ["Si", 0.5, 0.6667, 0.4884], ["Si", 0.5, 0.1667, 0.4884], ["Si", 0.6667, 0.5, 0.4884], ["Si", 0.8333, 0.8333, 0.4884], ["Si", 0.6667, 1.0, 0.4884], ["Si", 0.8333, 0.3333, 0.4884], ["Si", 0.0, 0.6667, 0.4884], ["Si", 0.0, 0.1667, 0.4884], ["C", 0.1667, 0.6667, 0.4746], ["C", 0.3333, 0.0, 0.4746], ["C", 0.1667, 0.1667, 0.4746], ["C", 0.3333, 0.5, 0.4746], ["C", 0.5, 0.8333, 0.4746], ["C", 0.5, 0.3333, 0.4746], ["C", 0.6667, 0.6667, 0.4746], ["C", 0.8333, 0.0, 0.4746], ["C", 0.6667, 0.1667, 0.4746], ["C", 0.8333, 0.5, 0.4746], ["C", 0.0, 0.8333, 0.4746], ["C", 0.0, 0.3333, 0.4746], ["Si", 0.1667, 0.6667, 0.4334], ["Si", 0.3333, 0.0, 0.4334], ["Si", 0.1667, 0.1667, 0.4334], ["Si", 0.3333, 0.5, 0.4334], ["Si", 0.5, 0.8333, 0.4334], ["Si", 0.5, 0.3333, 0.4334], ["Si", 0.6667, 0.6667, 0.4334], ["Si", 0.8333, 0.0, 0.4334], ["Si", 0.6667, 0.1667, 0.4334], ["Si", 0.8333, 0.5, 0.4334], ["Si", 0.0, 0.8333, 0.4334], ["Si", 0.0, 0.3333, 0.4334], ["C", 1.0, 0.5, 0.4198], ["C", 0.1667, 0.8333, 0.4198], ["C", 0.0, 0.0, 0.4198], ["C", 0.1667, 0.3333, 0.4198], ["C", 0.3333, 0.6667, 0.4198], ["C", 0.3333, 0.1667, 0.4198], ["C", 0.5, 0.5, 0.4198], ["C", 0.6667, 0.8333, 0.4198], ["C", 0.5, 1.0, 0.4198], ["C", 0.6667, 0.3333, 0.4198], ["C", 0.8333, 0.6667, 0.4198], ["C", 0.8333, 0.1667, 0.4198], ["Si", 1.0, 0.5, 0.3784], ["Si", 0.1667, 0.8333, 0.3784], ["Si", 0.0, 0.0, 0.3784], ["Si", 0.1667, 0.3333, 0.3784], ["Si", 0.3333, 0.6667, 0.3784], ["Si", 0.3333, 0.1667, 0.3784], ["Si", 0.5, 0.5, 0.3784], ["Si", 0.6667, 0.8333, 0.3784], ["Si", 0.5, 1.0, 0.3784], ["Si", 0.6667, 0.3333, 0.3784], ["Si", 0.8333, 0.6667, 0.3784], ["Si", 0.8333, 0.1667, 0.3784], ["C", 0.1667, 0.6667, 0.3647], ["C", 0.3333, 0.0, 0.3647], ["C", 0.1667, 0.1667, 0.3647], ["C", 0.3333, 0.5, 0.3647], ["C", 0.5, 0.8333, 0.3647], ["C", 0.5, 0.3333, 0.3647], ["C", 0.6667, 0.6667, 0.3647], ["C", 0.8333, 0.0, 0.3647], ["C", 0.6667, 0.1667, 0.3647], ["C", 0.8333, 0.5, 0.3647], ["C", 0.0, 0.8333, 0.3647], ["C", 0.0, 0.3333, 0.3647], ["H", 0.1667, 0.6667, 0.3413], ["H", 0.3333, 0.0, 0.3413], ["H", 0.1667, 0.1667, 0.3413], ["H", 0.3333, 0.5, 0.3413], ["H", 0.5, 0.8333, 0.3413], ["H", 0.5, 0.3333, 0.3413], ["H", 0.6667, 0.6667, 0.3413], ["H", 0.8333, 0.0, 0.3413], ["H", 0.6667, 0.1667, 0.3413], ["H", 0.8333, 0.5, 0.3413], ["H", 0.0, 0.8333, 0.3413], ["H", 0.0, 0.3333, 0.3413], ["Si", 0.0006, 0.5043, 0.9979], ["Si", 0.1709, 0.8359, 0.9983], ["Si", 0.0026, 0.0021, 0.0073], ["Si", 0.1649, 0.3394, 0.9992], ["Si", 0.3395, 0.6723, 1.0], ["Si", 0.3399, 0.1704, 0.9985], ["Si", 0.5024, 0.5031, 0.9985], ["Si", 0.6668, 0.8344, 0.0013], ["Si", 0.4996, 0.0032, 0.9997], ["Si", 0.6689, 0.3372, 0.9989], ["Si", 0.8333, 0.6703, 0.9992], ["Si", 0.8368, 0.1692, 0.9999], ["C", 0.1687, 0.6685, 0.0126], ["C", 0.3339, 0.0024, 0.0133], ["C", 0.17, 0.1716, 0.0122], ["C", 0.3347, 0.5019, 0.013], ["C", 0.5033, 0.8387, 0.0144], ["C", 0.5025, 0.337, 0.0132], ["C", 0.6675, 0.669, 0.0137], ["C", 0.8346, 0.001, 0.0142], ["C", 0.6686, 0.1695, 0.0131], ["C", 0.835, 0.5039, 0.0127], ["C", 0.003, 0.8351, 0.0131], ["C", 0.9998, 0.3373, 0.0134], ["Si", 0.167, 0.6667, 0.0543], ["Si", 0.3339, 0.0003, 0.0546], ["Si", 0.1682, 0.1683, 0.0552], ["Si", 0.3336, 0.5005, 0.0545], ["Si", 0.5001, 0.8341, 0.0553], ["Si", 0.5009, 0.3341, 0.0545], ["Si", 0.6661, 0.6662, 0.0549], ["Si", 0.8329, 0.0, 0.056], ["Si", 0.6668, 0.1676, 0.0546], ["Si", 0.8333, 0.5001, 0.0544], ["Si", 0.0005, 0.8328, 0.0554], ["Si", 0.9999, 0.335, 0.0547], ["C", 0.1667, 0.5, 0.0686], ["C", 0.3333, 0.8333, 0.0686], ["C", 0.1667, 1.0, 0.0686], ["C", 0.3333, 0.3333, 0.0686], ["C", 0.5, 0.6667, 0.0686], ["C", 0.5, 0.1667, 0.0686], ["C", 0.6667, 0.5, 0.0686], ["C", 0.8333, 0.8333, 0.0686], ["C", 0.6667, 1.0, 0.0686], ["C", 0.8333, 0.3333, 0.0686], ["C", 0.0, 0.6667, 0.0686], ["C", 0.0, 0.1667, 0.0686], ["Si", 0.1667, 0.5, 0.1099], ["Si", 0.3333, 0.8333, 0.1099], ["Si", 0.1667, 1.0, 0.1099], ["Si", 0.3333, 0.3333, 0.1099], ["Si", 0.5, 0.6667, 0.1099], ["Si", 0.5, 0.1667, 0.1099], ["Si", 0.6667, 0.5, 0.1099], ["Si", 0.8333, 0.8333, 0.1099], ["Si", 0.6667, 1.0, 0.1099], ["Si", 0.8333, 0.3333, 0.1099], ["Si", 0.0, 0.6667, 0.1099], ["Si", 0.0, 0.1667, 0.1099], ["C", 0.1667, 0.6667, 0.1237], ["C", 0.3333, 0.0, 0.1237], ["C", 0.1667, 0.1667, 0.1237], ["C", 0.3333, 0.5, 0.1237], ["C", 0.5, 0.8333, 0.1237], ["C", 0.5, 0.3333, 0.1237], ["C", 0.6667, 0.6667, 0.1237], ["C", 0.8333, 0.0, 0.1237], ["C", 0.6667, 0.1667, 0.1237], ["C", 0.8333, 0.5, 0.1237], ["C", 0.0, 0.8333, 0.1237], ["C", 0.0, 0.3333, 0.1237], ["Si", 0.1667, 0.6667, 0.1649], ["Si", 0.3333, 0.0, 0.1649], ["Si", 0.1667, 0.1667, 0.1649], ["Si", 0.3333, 0.5, 0.1649], ["Si", 0.5, 0.8333, 0.1649], ["Si", 0.5, 0.3333, 0.1649], ["Si", 0.6667, 0.6667, 0.1649], ["Si", 0.8333, 0.0, 0.1649], ["Si", 0.6667, 0.1667, 0.1649], ["Si", 0.8333, 0.5, 0.1649], ["Si", 0.0, 0.8333, 0.1649], ["Si", 0.0, 0.3333, 0.1649], ["C", 1.0, 0.5, 0.1785], ["C", 0.1667, 0.8333, 0.1785], ["C", 0.0, 0.0, 0.1785], ["C", 0.1667, 0.3333, 0.1785], ["C", 0.3333, 0.6667, 0.1785], ["C", 0.3333, 0.1667, 0.1785], ["C", 0.5, 0.5, 0.1785], ["C", 0.6667, 0.8333, 0.1785], ["C", 0.5, 1.0, 0.1785], ["C", 0.6667, 0.3333, 0.1785], ["C", 0.8333, 0.6667, 0.1785], ["C", 0.8333, 0.1667, 0.1785], ["Si", 1.0, 0.5, 0.2199], ["Si", 0.1667, 0.8333, 0.2199], ["Si", 0.0, 0.0, 0.2199], ["Si", 0.1667, 0.3333, 0.2199], ["Si", 0.3333, 0.6667, 0.2199], ["Si", 0.3333, 0.1667, 0.2199], ["Si", 0.5, 0.5, 0.2199], ["Si", 0.6667, 0.8333, 0.2199], ["Si", 0.5, 1.0, 0.2199], ["Si", 0.6667, 0.3333, 0.2199], ["Si", 0.8333, 0.6667, 0.2199], ["Si", 0.8333, 0.1667, 0.2199], ["C", 0.1667, 0.6667, 0.2337], ["C", 0.3333, 0.0, 0.2337], ["C", 0.1667, 0.1667, 0.2337], ["C", 0.3333, 0.5, 0.2337], ["C", 0.5, 0.8333, 0.2337], ["C", 0.5, 0.3333, 0.2337], ["C", 0.6667, 0.6667, 0.2337], ["C", 0.8333, 0.0, 0.2337], ["C", 0.6667, 0.1667, 0.2337], ["C", 0.8333, 0.5, 0.2337], ["C", 0.0, 0.8333, 0.2337], ["C", 0.0, 0.3333, 0.2337], ["H", 0.1667, 0.6667, 0.257], ["H", 0.3333, 0.0, 0.257], ["H", 0.1667, 0.1667, 0.257], ["H", 0.3333, 0.5, 0.257], ["H", 0.5, 0.8333, 0.257], ["H", 0.5, 0.3333, 0.257], ["H", 0.6667, 0.6667, 0.257], ["H", 0.8333, 0.0, 0.257], ["H", 0.6667, 0.1667, 0.257], ["H", 0.8333, 0.5, 0.257], ["H", 0.0, 0.8333, 0.257], ["H", 0.0, 0.3333, 0.257], ["La", 0.8206, 0.671, 0.7269], ["O", 0.1542, 0.6696, 0.6805], ["O", 0.0782, 0.0838, 0.9146], ["Ta", 0.0424, 0.6509, 0.8656], ["O", 0.5354, 0.3443, 0.9106], ["La", 0.5304, 0.349, 0.6709], ["N", 0.6104, 0.8954, 0.9056], ["O", 0.1718, 0.8333, 0.9632], ["O", 0.7448, 0.8357, 0.7191], ["O", 0.3011, 0.9982, 0.6906], ["O", 0.6666, 0.3368, 0.9628], ["O", 0.2479, 0.7537, 0.8682], ["Ta", 0.1558, 0.988, 0.8942], ["O", 0.048, 0.6483, 0.8221], ["La", 0.4076, 0.9906, 0.7366], ["O", 0.3006, 0.4336, 0.7489], ["N", 0.2529, 0.293, 0.8046], ["O", 0.9805, 0.0321, 0.7737], ["O", 0.5538, 0.9933, 0.7824], ["O", 0.6523, 0.6068, 0.7684], ["O", 0.555, 0.4983, 0.7132], ["La", 0.1863, 0.4705, 0.6683], ["O", 0.6731, 0.328, 0.6324], ["O", 0.3656, 0.6918, 0.9647], ["O", 0.9909, 0.4842, 0.8859], ["O", 0.1532, 0.3389, 0.9637], ["La", 0.4429, 0.608, 0.8668], ["Ta", 0.0491, 0.6363, 0.7776], ["La", 0.4943, 0.3535, 0.7598], ["N", 0.987, 0.4872, 0.6362], ["La", 0.4999, 0.6719, 0.7335], ["O", 0.4971, 0.4854, 0.6361], ["Ta", 0.4989, 0.1779, 0.9353], ["N", 0.8268, 0.4905, 0.6863], ["O", 0.0565, 0.7795, 0.9012], ["La", 0.0938, 0.2587, 0.8457], ["N", 0.5791, 0.9499, 0.8418], ["La", 0.8378, 0.9709, 0.6731], ["N", 0.9048, 0.4868, 0.7477], ["La", 0.2791, 0.7808, 0.9273], ["O", 0.2864, 0.3458, 0.8757], ["N", 0.3212, 0.1495, 0.6384], ["La", 0.0913, 0.1951, 0.7368], ["O", 0.7794, 0.8195, 0.8272], ["La", 0.7662, 0.5369, 0.9264], ["N", 0.9424, 0.3074, 0.69], ["La", 0.8313, 0.8597, 0.8743], ["Ta", 0.87, 0.3085, 0.7805], ["O", 0.8357, 0.681, 0.9642], ["N", 0.0775, 0.4491, 0.7862], ["O", 0.4533, 0.8335, 0.7076], ["N", 0.3573, 0.5811, 0.9141], ["La", 0.3492, 0.7966, 0.8174], ["La", 0.4417, 0.26, 0.8586], ["O", 0.9834, 0.8173, 0.6825], ["Ta", 0.801, 0.3242, 0.7194], ["O", 0.0029, 0.9898, 0.6346], ["O", 0.9948, 0.5012, 0.9618], ["La", 0.7437, 0.9241, 0.7865], ["Ta", 0.6052, 0.1264, 0.8159], ["O", 0.8613, 0.6513, 0.8634], ["O", 0.664, 0.8441, 0.9649], ["N", 0.3614, 0.1786, 0.9617], ["O", 0.1564, 0.3278, 0.6327], ["O", 0.2596, 0.5316, 0.8324], ["O", 0.8292, 0.1607, 0.8096], ["N", 0.1222, 0.0226, 0.8549], ["Ta", 0.5274, 0.6726, 0.937], ["O", 0.9499, 0.7433, 0.7772], ["N", 0.8355, 0.1956, 0.746], ["O", 0.6543, 0.1916, 0.6812], ["N", 0.356, 0.057, 0.9032], ["O", 0.8514, 0.6601, 0.6335], ["O", 0.4376, 0.6699, 0.7868], ["Ta", 0.8266, 0.3088, 0.6577], ["N", 0.703, 0.3212, 0.7962], ["Ta", 0.6707, 0.064, 0.8776], ["O", 0.4087, 0.0851, 0.8178], ["La", 0.7524, 0.5913, 0.815], ["O", 0.6694, 0.8502, 0.6363], ["N", 0.508, 0.5193, 0.961], ["Ta", 0.9793, 0.6472, 0.6636], ["O", 0.1605, 0.8311, 0.6351], ["O", 0.5528, 0.4933, 0.8438], ["O", 0.3301, 0.6637, 0.6345], ["La", 0.3929, 0.8769, 0.6624], ["La", 0.9729, 0.3308, 0.9298], ["O", 0.2837, 0.1215, 0.7538], ["Ta", 0.1669, 0.0233, 0.6655], ["N", 0.1092, 0.1312, 0.6887], ["La", 0.3016, 0.3269, 0.9285], ["N", 0.2308, 0.7922, 0.7699], ["O", 0.8276, 0.1615, 0.633], ["O", 0.6591, 0.6691, 0.907], ["N", 0.6923, 0.178, 0.9159], ["N", 0.5003, 0.0072, 0.9611], ["La", 0.1538, 0.0038, 0.7962], ["O", 0.8643, 0.1126, 0.8732], ["Ta", 0.6668, 0.0187, 0.9421], ["Ta", 0.2706, 0.4702, 0.7912], ["O", 0.6471, 0.2172, 0.8563], ["O", 0.6007, 0.2543, 0.7312], ["N", 0.8411, 0.1486, 0.9632]]}, "structure_after_r2scan": {"lattice_angstrom": [[9.228, 5.328, 0.0], [-9.228, 5.328, 0.0], [0.0, 0.0, 45.803]], "sites_fractional": [["Si", 0.9963, 0.4954, 0.5988], ["Si", 0.1615, 0.8281, 0.5991], ["Si", 0.0008, 0.9971, 0.599], ["Si", 0.164, 0.3293, 0.598], ["Si", 0.3282, 0.6597, 0.5992], ["Si", 0.3312, 0.1659, 0.6017], ["Si", 0.4978, 0.4968, 0.6013], ["Si", 0.667, 0.8343, 0.6012], ["Si", 0.4988, 0.9988, 0.5896], ["Si", 0.6648, 0.3338, 0.5971], ["Si", 0.8335, 0.6641, 0.5987], ["Si", 0.8345, 0.1629, 0.5968], ["C", 0.1642, 0.6637, 0.5852], ["C", 0.3303, 0.9978, 0.5856], ["C", 0.1662, 0.1635, 0.585], ["C", 0.3329, 0.4976, 0.5851], ["C", 0.4981, 0.8299, 0.5855], ["C", 0.4969, 0.3306, 0.5855], ["C", 0.6651, 0.6662, 0.5868], ["C", 0.8331, 0.9965, 0.5851], ["C", 0.6671, 0.1657, 0.5838], ["C", 0.8318, 0.4979, 0.584], ["C", 0.9994, 0.8315, 0.5845], ["C", 0.9978, 0.3308, 0.584], ["Si", 0.1653, 0.6653, 0.5439], ["Si", 0.3318, 0.9998, 0.543], ["Si", 0.167, 0.1664, 0.544], ["Si", 0.3332, 0.4992, 0.544], ["Si", 0.4997, 0.8317, 0.5429], ["Si", 0.4987, 0.3334, 0.5441], ["Si", 0.6666, 0.6666, 0.5447], ["Si", 0.8341, 0.9989, 0.5438], ["Si", 0.6675, 0.1674, 0.5422], ["Si", 0.8332, 0.5002, 0.5434], ["Si", 0.9996, 0.8327, 0.5436], ["Si", 1.0, 0.3331, 0.5433], ["C", 0.1667, 0.5, 0.5297], ["C", 0.3333, 0.8333, 0.5297], ["C", 0.1667, 1.0, 0.5297], ["C", 0.3333, 0.3333, 0.5297], ["C", 0.5, 0.6667, 0.5297], ["C", 0.5, 0.1667, 0.5297], ["C", 0.6667, 0.5, 0.5297], ["C", 0.8333, 0.8333, 0.5297], ["C", 0.6667, 1.0, 0.5297], ["C", 0.8333, 0.3333, 0.5297], ["C", 0.0, 0.6667, 0.5297], ["C", 0.0, 0.1667, 0.5297], ["Si", 0.1667, 0.5, 0.4884], ["Si", 0.3333, 0.8333, 0.4884], ["Si", 0.1667, 1.0, 0.4884], ["Si", 0.3333, 0.3333, 0.4884], ["Si", 0.5, 0.6667, 0.4884], ["Si", 0.5, 0.1667, 0.4884], ["Si", 0.6667, 0.5, 0.4884], ["Si", 0.8333, 0.8333, 0.4884], ["Si", 0.6667, 1.0, 0.4884], ["Si", 0.8333, 0.3333, 0.4884], ["Si", 0.0, 0.6667, 0.4884], ["Si", 0.0, 0.1667, 0.4884], ["C", 0.1667, 0.6667, 0.4746], ["C", 0.3333, 0.0, 0.4746], ["C", 0.1667, 0.1667, 0.4746], ["C", 0.3333, 0.5, 0.4746], ["C", 0.5, 0.8333, 0.4746], ["C", 0.5, 0.3333, 0.4746], ["C", 0.6667, 0.6667, 0.4746], ["C", 0.8333, 0.0, 0.4746], ["C", 0.6667, 0.1667, 0.4746], ["C", 0.8333, 0.5, 0.4746], ["C", 0.0, 0.8333, 0.4746], ["C", 0.0, 0.3333, 0.4746], ["Si", 0.1667, 0.6667, 0.4334], ["Si", 0.3333, 0.0, 0.4334], ["Si", 0.1667, 0.1667, 0.4334], ["Si", 0.3333, 0.5, 0.4334], ["Si", 0.5, 0.8333, 0.4334], ["Si", 0.5, 0.3333, 0.4334], ["Si", 0.6667, 0.6667, 0.4334], ["Si", 0.8333, 0.0, 0.4334], ["Si", 0.6667, 0.1667, 0.4334], ["Si", 0.8333, 0.5, 0.4334], ["Si", 0.0, 0.8333, 0.4334], ["Si", 0.0, 0.3333, 0.4334], ["C", 1.0, 0.5, 0.4198], ["C", 0.1667, 0.8333, 0.4198], ["C", 0.0, 0.0, 0.4198], ["C", 0.1667, 0.3333, 0.4198], ["C", 0.3333, 0.6667, 0.4198], ["C", 0.3333, 0.1667, 0.4198], ["C", 0.5, 0.5, 0.4198], ["C", 0.6667, 0.8333, 0.4198], ["C", 0.5, 1.0, 0.4198], ["C", 0.6667, 0.3333, 0.4198], ["C", 0.8333, 0.6667, 0.4198], ["C", 0.8333, 0.1667, 0.4198], ["Si", 1.0, 0.5, 0.3784], ["Si", 0.1667, 0.8333, 0.3784], ["Si", 0.0, 0.0, 0.3784], ["Si", 0.1667, 0.3333, 0.3784], ["Si", 0.3333, 0.6667, 0.3784], ["Si", 0.3333, 0.1667, 0.3784], ["Si", 0.5, 0.5, 0.3784], ["Si", 0.6667, 0.8333, 0.3784], ["Si", 0.5, 1.0, 0.3784], ["Si", 0.6667, 0.3333, 0.3784], ["Si", 0.8333, 0.6667, 0.3784], ["Si", 0.8333, 0.1667, 0.3784], ["C", 0.1667, 0.6667, 0.3647], ["C", 0.3333, 0.0, 0.3647], ["C", 0.1667, 0.1667, 0.3647], ["C", 0.3333, 0.5, 0.3647], ["C", 0.5, 0.8333, 0.3647], ["C", 0.5, 0.3333, 0.3647], ["C", 0.6667, 0.6667, 0.3647], ["C", 0.8333, 0.0, 0.3647], ["C", 0.6667, 0.1667, 0.3647], ["C", 0.8333, 0.5, 0.3647], ["C", 0.0, 0.8333, 0.3647], ["C", 0.0, 0.3333, 0.3647], ["H", 0.1667, 0.6667, 0.3413], ["H", 0.3333, 0.0, 0.3413], ["H", 0.1667, 0.1667, 0.3413], ["H", 0.3333, 0.5, 0.3413], ["H", 0.5, 0.8333, 0.3413], ["H", 0.5, 0.3333, 0.3413], ["H", 0.6667, 0.6667, 0.3413], ["H", 0.8333, 0.0, 0.3413], ["H", 0.6667, 0.1667, 0.3413], ["H", 0.8333, 0.5, 0.3413], ["H", 0.0, 0.8333, 0.3413], ["H", 0.0, 0.3333, 0.3413], ["Si", 0.9995, 0.503, 0.9979], ["Si", 0.1703, 0.8349, 0.9982], ["Si", 0.0015, 0.001, 0.0068], ["Si", 0.1637, 0.3381, 0.9994], ["Si", 0.3386, 0.6708, 0.0003], ["Si", 0.3387, 0.1693, 0.9987], ["Si", 0.5012, 0.5012, 0.9985], ["Si", 0.6656, 0.8335, 0.0012], ["Si", 0.4984, 0.0023, 0.0], ["Si", 0.6675, 0.3362, 0.9988], ["Si", 0.8323, 0.6692, 0.999], ["Si", 0.836, 0.1676, 0.9999], ["C", 0.1679, 0.6674, 0.0126], ["C", 0.3328, 0.0015, 0.0136], ["C", 0.1689, 0.1704, 0.0124], ["C", 0.3339, 0.5008, 0.0132], ["C", 0.5022, 0.8378, 0.0145], ["C", 0.5018, 0.336, 0.0134], ["C", 0.6666, 0.6681, 0.0137], ["C", 0.8339, 0.9997, 0.0144], ["C", 0.6681, 0.1688, 0.0131], ["C", 0.8342, 0.5029, 0.0127], ["C", 0.0022, 0.8341, 0.0131], ["C", 0.9988, 0.3363, 0.0135], ["Si", 0.1669, 0.6664, 0.0542], ["Si", 0.3337, 0.0001, 0.0546], ["Si", 0.1678, 0.1677, 0.0551], ["Si", 0.3334, 0.5002, 0.0544], ["Si", 0.4999, 0.834, 0.0552], ["Si", 0.5007, 0.3339, 0.0544], ["Si", 0.6659, 0.666, 0.0547], ["Si", 0.8327, 0.9996, 0.0559], ["Si", 0.6668, 0.1676, 0.0545], ["Si", 0.8331, 0.4999, 0.0542], ["Si", 0.0004, 0.8328, 0.0552], ["Si", 0.9996, 0.3348, 0.0546], ["C", 0.1667, 0.5, 0.0686], ["C", 0.3333, 0.8333, 0.0686], ["C", 0.1667, 1.0, 0.0686], ["C", 0.3333, 0.3333, 0.0686], ["C", 0.5, 0.6667, 0.0686], ["C", 0.5, 0.1667, 0.0686], ["C", 0.6667, 0.5, 0.0686], ["C", 0.8333, 0.8333, 0.0686], ["C", 0.6667, 1.0, 0.0686], ["C", 0.8333, 0.3333, 0.0686], ["C", 0.0, 0.6667, 0.0686], ["C", 0.0, 0.1667, 0.0686], ["Si", 0.1667, 0.5, 0.1099], ["Si", 0.3333, 0.8333, 0.1099], ["Si", 0.1667, 1.0, 0.1099], ["Si", 0.3333, 0.3333, 0.1099], ["Si", 0.5, 0.6667, 0.1099], ["Si", 0.5, 0.1667, 0.1099], ["Si", 0.6667, 0.5, 0.1099], ["Si", 0.8333, 0.8333, 0.1099], ["Si", 0.6667, 1.0, 0.1099], ["Si", 0.8333, 0.3333, 0.1099], ["Si", 0.0, 0.6667, 0.1099], ["Si", 0.0, 0.1667, 0.1099], ["C", 0.1667, 0.6667, 0.1237], ["C", 0.3333, 0.0, 0.1237], ["C", 0.1667, 0.1667, 0.1237], ["C", 0.3333, 0.5, 0.1237], ["C", 0.5, 0.8333, 0.1237], ["C", 0.5, 0.3333, 0.1237], ["C", 0.6667, 0.6667, 0.1237], ["C", 0.8333, 0.0, 0.1237], ["C", 0.6667, 0.1667, 0.1237], ["C", 0.8333, 0.5, 0.1237], ["C", 0.0, 0.8333, 0.1237], ["C", 0.0, 0.3333, 0.1237], ["Si", 0.1667, 0.6667, 0.1649], ["Si", 0.3333, 0.0, 0.1649], ["Si", 0.1667, 0.1667, 0.1649], ["Si", 0.3333, 0.5, 0.1649], ["Si", 0.5, 0.8333, 0.1649], ["Si", 0.5, 0.3333, 0.1649], ["Si", 0.6667, 0.6667, 0.1649], ["Si", 0.8333, 0.0, 0.1649], ["Si", 0.6667, 0.1667, 0.1649], ["Si", 0.8333, 0.5, 0.1649], ["Si", 0.0, 0.8333, 0.1649], ["Si", 0.0, 0.3333, 0.1649], ["C", 1.0, 0.5, 0.1785], ["C", 0.1667, 0.8333, 0.1785], ["C", 0.0, 0.0, 0.1785], ["C", 0.1667, 0.3333, 0.1785], ["C", 0.3333, 0.6667, 0.1785], ["C", 0.3333, 0.1667, 0.1785], ["C", 0.5, 0.5, 0.1785], ["C", 0.6667, 0.8333, 0.1785], ["C", 0.5, 1.0, 0.1785], ["C", 0.6667, 0.3333, 0.1785], ["C", 0.8333, 0.6667, 0.1785], ["C", 0.8333, 0.1667, 0.1785], ["Si", 1.0, 0.5, 0.2199], ["Si", 0.1667, 0.8333, 0.2199], ["Si", 0.0, 0.0, 0.2199], ["Si", 0.1667, 0.3333, 0.2199], ["Si", 0.3333, 0.6667, 0.2199], ["Si", 0.3333, 0.1667, 0.2199], ["Si", 0.5, 0.5, 0.2199], ["Si", 0.6667, 0.8333, 0.2199], ["Si", 0.5, 1.0, 0.2199], ["Si", 0.6667, 0.3333, 0.2199], ["Si", 0.8333, 0.6667, 0.2199], ["Si", 0.8333, 0.1667, 0.2199], ["C", 0.1667, 0.6667, 0.2337], ["C", 0.3333, 0.0, 0.2337], ["C", 0.1667, 0.1667, 0.2337], ["C", 0.3333, 0.5, 0.2337], ["C", 0.5, 0.8333, 0.2337], ["C", 0.5, 0.3333, 0.2337], ["C", 0.6667, 0.6667, 0.2337], ["C", 0.8333, 0.0, 0.2337], ["C", 0.6667, 0.1667, 0.2337], ["C", 0.8333, 0.5, 0.2337], ["C", 0.0, 0.8333, 0.2337], ["C", 0.0, 0.3333, 0.2337], ["H", 0.1667, 0.6667, 0.257], ["H", 0.3333, 0.0, 0.257], ["H", 0.1667, 0.1667, 0.257], ["H", 0.3333, 0.5, 0.257], ["H", 0.5, 0.8333, 0.257], ["H", 0.5, 0.3333, 0.257], ["H", 0.6667, 0.6667, 0.257], ["H", 0.8333, 0.0, 0.257], ["H", 0.6667, 0.1667, 0.257], ["H", 0.8333, 0.5, 0.257], ["H", 0.0, 0.8333, 0.257], ["H", 0.0, 0.3333, 0.257], ["La", 0.8151, 0.6697, 0.7274], ["O", 0.1529, 0.6674, 0.681], ["O", 0.0689, 0.0614, 0.9165], ["Ta", 0.0377, 0.6416, 0.8652], ["O", 0.5232, 0.338, 0.9108], ["La", 0.5277, 0.348, 0.6714], ["N", 0.5945, 0.8906, 0.9066], ["O", 0.1726, 0.8318, 0.9632], ["O", 0.7393, 0.8331, 0.717], ["O", 0.2987, 0.9975, 0.6905], ["O", 0.6646, 0.3353, 0.9629], ["O", 0.2422, 0.7528, 0.8685], ["Ta", 0.1465, 0.9627, 0.8974], ["O", 0.0427, 0.6486, 0.8221], ["La", 0.396, 0.9876, 0.7375], ["O", 0.2873, 0.4319, 0.7488], ["N", 0.2296, 0.2894, 0.8054], ["O", 0.9593, 0.022, 0.7739], ["O", 0.5407, 0.9909, 0.7831], ["O", 0.6457, 0.6036, 0.7685], ["O", 0.5437, 0.4977, 0.7127], ["La", 0.1863, 0.4657, 0.669], ["O", 0.6699, 0.3236, 0.6325], ["O", 0.3659, 0.6881, 0.9651], ["O", 0.9975, 0.4618, 0.8793], ["O", 0.15, 0.3363, 0.9641], ["La", 0.4409, 0.6016, 0.8662], ["Ta", 0.0398, 0.6307, 0.7772], ["La", 0.4837, 0.3512, 0.7591], ["N", 0.9861, 0.4871, 0.6365], ["La", 0.4943, 0.6718, 0.7337], ["O", 0.4945, 0.4852, 0.6365], ["Ta", 0.4916, 0.1738, 0.9351], ["N", 0.8264, 0.4901, 0.6863], ["O", 0.0501, 0.7511, 0.9041], ["La", 0.069, 0.2925, 0.8461], ["N", 0.5727, 0.9456, 0.8414], ["La", 0.8339, 0.9733, 0.6732], ["N", 0.8913, 0.4792, 0.7482], ["La", 0.2809, 0.7737, 0.9275], ["O", 0.2605, 0.3381, 0.8754], ["N", 0.3222, 0.1486, 0.6388], ["La", 0.0756, 0.1908, 0.7378], ["O", 0.7641, 0.8067, 0.8293], ["La", 0.7602, 0.534, 0.9262], ["N", 0.9358, 0.2984, 0.6903], ["La", 0.8345, 0.8652, 0.8751], ["Ta", 0.854, 0.3079, 0.7802], ["O", 0.8345, 0.679, 0.9641], ["N", 0.0612, 0.4409, 0.7885], ["O", 0.4482, 0.8349, 0.7076], ["N", 0.3566, 0.5759, 0.9142], ["La", 0.3395, 0.7957, 0.8174], ["La", 0.4091, 0.2404, 0.8587], ["O", 0.986, 0.8188, 0.6824], ["Ta", 0.7908, 0.3153, 0.7187], ["O", 0.0015, 0.9898, 0.6349], ["O", 0.9936, 0.4982, 0.9618], ["La", 0.725, 0.9179, 0.79], ["Ta", 0.5927, 0.1274, 0.8164], ["O", 0.8541, 0.6373, 0.8655], ["O", 0.6613, 0.8427, 0.9649], ["N", 0.3564, 0.1757, 0.9617], ["O", 0.1535, 0.3256, 0.6329], ["O", 0.2574, 0.5408, 0.8321], ["O", 0.8153, 0.1645, 0.8109], ["N", 0.1105, 0.989, 0.8582], ["Ta", 0.5254, 0.6682, 0.9375], ["O", 0.9425, 0.7391, 0.7777], ["N", 0.8193, 0.1902, 0.7467], ["O", 0.6544, 0.1923, 0.6815], ["N", 0.3516, 0.0462, 0.9042], ["O", 0.85, 0.6603, 0.6337], ["O", 0.433, 0.6666, 0.787], ["Ta", 0.8278, 0.3111, 0.6576], ["N", 0.6842, 0.3181, 0.7962], ["Ta", 0.6562, 0.0551, 0.8777], ["O", 0.3927, 0.0776, 0.8179], ["La", 0.7432, 0.5825, 0.8161], ["O", 0.663, 0.8546, 0.6363], ["N", 0.5041, 0.5138, 0.961], ["Ta", 0.9791, 0.6476, 0.6637], ["O", 0.1603, 0.8302, 0.6352], ["O", 0.5379, 0.4759, 0.8436], ["O", 0.329, 0.6628, 0.6347], ["La", 0.3895, 0.8737, 0.6631], ["La", 0.9656, 0.3268, 0.9298], ["O", 0.2701, 0.1167, 0.7554], ["Ta", 0.1641, 0.0236, 0.6658], ["N", 0.1098, 0.1318, 0.6896], ["La", 0.2909, 0.3196, 0.9283], ["N", 0.2225, 0.7785, 0.7685], ["O", 0.8255, 0.1622, 0.6329], ["O", 0.6607, 0.6718, 0.9079], ["N", 0.6885, 0.1786, 0.9163], ["N", 0.4976, 0.0064, 0.9616], ["La", 0.1358, 0.0025, 0.7976], ["O", 0.8536, 0.1093, 0.8741], ["Ta", 0.6627, 0.0201, 0.9421], ["Ta", 0.2575, 0.4675, 0.7908], ["O", 0.6241, 0.2052, 0.8571], ["O", 0.588, 0.2531, 0.73], ["N", 0.8397, 0.1455, 0.9632]]}, "definitions": "The barrier for holes is the channel's valence edge less the insulator's, and that for electrons is the insulator's conduction edge less the channel's. By our own rule, the glass's valence edge passes over one filled level for every 20 anions, which in oxides usually puts it 0.2 to 0.7 eV under the highest, and with nitrogen can put it further. Its conduction edge passes over up to as many empty levels that are spread over fewer than ten atoms.", "run_times": ["r²SCAN and HSE06 on the channel's crystal (8 atoms): 8 s on 16 vCPUs (Intel Xeon).", "melt, quench and vibrations of the glass with PET-MAD, 6 runs (93 atoms): 673 to 1,514 s each on 4 vCPUs (AMD EPYC, Intel Xeon).", "r²SCAN relaxation of the glass in the DFT code, 6 runs (93 atoms): 233 to 948 s each on 16 vCPUs (Intel Xeon).", "levels of the glass in the DFT code, once with HSE06 and twice with dielectric-dependent PBE0, 6 runs (93 atoms): 423 to 927 s each on 16 vCPUs (Intel Xeon).", "melt and quench of the insulator on the channel with PET-MAD, 10 runs (271 atoms): 993 to 2,870 s each on 16 vCPUs (AMD EPYC).", "r²SCAN relaxation of the stack in the DFT code, 10 runs (367 atoms): 257 to 875 s each on 16 vCPUs (Intel Xeon)."]}